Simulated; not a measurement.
{"film": "amorphous SiBCN with 8% H", "guest": "Os", "charge": "0", "method": "Plane-wave PAW DFT in our DFT code, at Γ, in fixed periodic cells with one added atom of the guest. Many starts were proposed by a learned potential, and r²SCAN found every structure here, with a cutoff of 330 eV, coarse grids and a held total spin. Energies are single points at those structures, with a free spin and the program's search for lower electronic states, in r²SCAN, r²SCAN+rVV10 and PBEsol at 570 eV, and in HSE06 and DD-PBE0 at 510 eV. (The cutoffs are smooth, and the program's warnings quote their upper ends, 10% higher.) Another method may prefer another site, spin or path than r²SCAN's. DD-PBE0 is PBE0 with 1/ε∞ of exact exchange, here 0.27. A full shell with a wide gap was tested for a magnetic state only in r²SCAN. There is no spin–orbit coupling, and no thermal or zero-point term. A cell's highest filled and lowest empty Kohn–Sham levels are given where they lie at the guest, shifted for its images, which can put them outside the gap.", "cells": "The film is modelled by 5 periodic cells, with no surface, which were chosen from 12 for a low energy and a wide gap. Each was built from chosen groups, with no dangling bond, by Wooten, Winer and Weaire's bond switching on our own rough springs, at a chosen 2.3 g/cm³, so its chemistry is assumed, and a deposited film has more defects. The learned potential PET-MAD-S 1.6 then relaxed each, with or without a brief anneal, and kept whichever of 20 or more local disturbances lowered it, and r²SCAN+rVV10 relaxed it to zero stress. This record uses 3 of them. Once relaxed, the first has a threefold Si, a twofold B and two threefold C, and the second a twofold N.", "check_against_measurements": "This film and charge haven't been checked. In the method's main check, which it missed, singly charged ions' barriers in SiO₂ and As₂Se₃ were about a quarter too low. Six looser comparisons were from 56% too low to 31% too high, and four disputed or doubtful measurements were missed by factors of 2 to 9.", "known_errors": "Cells' barriers scatter by a median 21% of their mean. A missed chain leaves a barrier too high, and a missed site too low. Searched twice as hard from another seed, 11 barriers under 2.8 eV moved by a mean of 7% (37% at worst). Higher ones are usually too high: 11 moved by a mean of 12% (39% at worst), mostly downwards. The RPA, at r²SCAN's structures, differed from 113 full shells' barriers by a mean of 4%, and VASP's r²SCAN from 14 barriers by 1%. In cells four times as large, 9 barriers at charge +1 moved by a mean of 1.4%, and 3 other saddles weren't found again. Real films have rarer and deeper traps, and other defects, than a few small cells do.", "film_alone": {"atoms_in_a_cell": {"Si": 28, "B": 24, "N": 54, "C": 8, "H": 10}, "density_g_per_cm3": 2.4, "r²SCAN_permittivity_at_Γ_as_a_median_of_three_cells": {"static": 6.78, "optical": 3.76}, "gap_at_Γ_eV": {"r²SCAN": 2.57, "r²SCAN+rVV10": 2.55, "PBEsol": 2.1, "HSE06": 3.32, "DD-PBE0": 4.23}, "flaws_summed_over_these_cells": {"Si with 3 bonds": 1, "Si with 5 bonds": 1, "B with 2 bonds": 1, "N with 4 bonds": 4, "C with 3 bonds": 2, "N with 2 bonds": 1, "B with 4 bonds": 2}}, "definitions": "A cell's barrier is the highest top on the lowest chain of hops found that takes the guest from its lowest site to a site at least 10 Å away, and counts from the lowest site. The search, in r²SCAN, pulled the guest from the low sites in many directions, ran elastic bands between some of them, converged the saddles that mattered, and relaxed to both sides of each. The other methods were run only at the first site and r²SCAN's one or two highest tops, so they can miss their own highest. It's that atom's own barrier, with no field and no other defect. The charge is the whole cell's, and the barrier has no correction for its images. The film's strain energy is that of its atoms as they stand, with the guest taken away, over the untouched film. Its lasting change compares the last site with the first, each emptied and relaxed. Two of the film's atoms count as bonded up to 0.33 Å over their covalent radii's sum, unless both are Si, Ge, B or P and they share two or more N, O or C neighbours. A bond is listed as broken or made only if their distance also changes by over 0.5 Å, and a metal's contacts with metals, Si or Ge aren't listed.", "this_charge's_mean_energy_over_the_stablest_at_mid-gap_eV": {"r²SCAN": 0.0, "HSE06": 0.0}, "methods_spread_percent_of_r²SCAN's": 6, "methods_agree_on_the_cells'_order": true, "by_cell": {"cell 1": {"search": "9 paths that a learned potential proposed, 502 pulls (189 of them drawing together atoms of the film that had lost a bond) and 23 bands met 260 sites and 58 converged saddles, in 29,385 force calls, of which the last 7,628 gained little or nothing.", "r²SCAN": {"lowest_site": {"film's_bonds_changed": {"broken": {"Si–N": 2, "B–C": 1}, "made": {"Si–N": 1, "B–N": 1, "C–N": 1}}, "neighbours_Å": "B 1.99, C 2.01, Si 2.34, Si 2.36", "guest's_Bader_charge_e": -0.91, "cell's_moment_μB": 0, "lowest_empty_level": {"over_the_film's_valence_edge_eV": 2.51, "share_on_the_guest": 0.25}, "film's_strain_energy_eV": 2.91, "atoms_within_3.6_Å_of_the_guest_xyz": "B -1.02 -1.67 0.37; C 0.87 1.34 1.22; Si -1.67 1.02 -1.28; Si 1.67 0.04 -1.67; N -0.94 -1.97 -1.03; Si -0.68 1.57 2.33; N 1.60 -1.66 -1.90; N 1.01 2.75 0.67; Si 2.70 0.96 0.95; B -1.31 -0.99 2.58; N 2.85 1.00 -0.77; N 2.19 -2.10 0.88; N -1.90 0.35 2.54; C -1.69 -2.24 1.65; Si -0.46 3.22 -0.13; Si 0.38 -2.82 -1.66; N -1.03 2.66 -1.64; N -1.54 2.72 1.18; B 1.10 -3.05 0.96; N -3.11 1.37 -0.25; C -2.20 -0.03 -2.68; Si -2.41 -1.66 -1.93"}, "highest_top": {"distance_from_the_lowest_site_Å": 3.4, "film's_bonds_changed_since_then": {"broken": {"Si–N": 2, "B–N": 1, "C–N": 1}, "made": {"Si–N": 1, "B–C": 1}}, "neighbours_Å": "N 2.08, N 2.10, Si 2.31, Si 2.35, N 2.40, B 2.48", "guest's_Bader_charge_e": -0.22, "cell's_moment_μB": 0, "lowest_empty_level": {"over_the_film's_valence_edge_eV": 1.77, "share_on_the_guest": 0.44}, "film's_strain_energy_eV": 3.9, "atoms_within_3.6_Å_of_the_guest_xyz": "N -1.00 -0.80 -1.63; N 1.19 -1.34 1.09; Si 0.27 -2.30 -0.04; Si -1.55 0.43 1.71; N -0.69 1.72 -1.52; B 0.65 2.22 -0.88; Si -2.05 0.54 -1.50; N 1.09 -2.08 -1.51; B -0.16 -1.72 -2.23; N -0.23 0.00 2.96; Si 2.83 -0.86 0.47; C 2.27 1.56 -1.17; N -3.02 0.39 -0.11; N -1.50 2.17 1.63; Si 0.39 -1.65 2.70; N 0.69 3.31 0.07; B 3.04 1.76 0.27; B 2.89 0.34 -2.04; Si -0.17 3.22 1.58; N 3.32 -0.69 -1.18"}, "hops": [{"top_eV": 2.4, "neighbours_at_the_top_Å": "C 1.96, Si 2.30, Si 2.37, B 2.38, Si 2.39, C 2.48, N 2.75", "next_site_eV": 1.24, "neighbours_there_Å": "C 2.09, C 2.26, Si 2.30, N 2.33, Si 2.36, Si 2.40, N 2.44", "guest_moves_Å": 1.2, "film's_largest_move_Å": 1.6}, {"top_eV": 5.8, "neighbours_at_the_top_Å": "N 2.08, N 2.10, Si 2.31, Si 2.35, N 2.40, B 2.48", "next_site_eV": 3.84, "neighbours_there_Å": "B 1.99, C 2.18, N 2.21, N 2.26, Si 2.39, N 2.44", "guest_moves_Å": 3.9, "film's_largest_move_Å": 1.3, "lesser_sites_passed": 4}, {"top_eV": 4.74, "neighbours_at_the_top_Å": "B 1.98, N 2.18, N 2.21, C 2.26, N 2.32, B 2.36, N 2.62, Si 2.81", "next_site_eV": 3.12, "neighbours_there_Å": "B 1.94, B 2.08, B 2.11, N 2.22, B 2.63, C 2.70", "guest_moves_Å": 2.1, "film's_largest_move_Å": 1.1, "lesser_sites_passed": 5}, {"top_eV": 5.24, "neighbours_at_the_top_Å": "B 1.90, N 2.20, B 2.21, B 2.22, C 2.50", "next_site_eV": 4.25, "neighbours_there_Å": "B 1.94, B 2.11, C 2.12, N 2.31, B 2.34, N 2.39, Si 2.67", "guest_moves_Å": 1.6, "film's_largest_move_Å": 0.9}, {"top_eV": 5.68, "neighbours_at_the_top_Å": "C 1.84, B 2.08, B 2.10, Si 2.30, C 2.37, N 2.53, Si 2.67", "next_site_eV": 3.31, "neighbours_there_Å": "N 2.11, N 2.18, N 2.25, C 2.26, Si 2.27, Si 2.31, B 2.33, N 2.44, Si 2.55", "guest_moves_Å": 3.1, "film's_largest_move_Å": 1.4, "lesser_sites_passed": 6}, {"top_eV": 5.22, "neighbours_at_the_top_Å": "N 1.98, N 2.07, B 2.11, Si 2.22, N 2.25, N 2.71, Si 2.79", "next_site_eV": 3.44, "neighbours_there_Å": "N 2.10, N 2.12, N 2.20, B 2.26, Si 2.27, B 2.35, N 2.66", "guest_moves_Å": 2.3, "film's_largest_move_Å": 1.8, "lesser_sites_passed": 3}], "film's_bonds_changed_at_the_end": {"broken": {"Si–N": 2, "B–N": 1, "C–N": 1}, "made": {"Si–N": 2, "B–C": 1}}, "lasting_change_in_the_film_eV": -0.68}}, "cell 2": {"search": "11 paths that a learned potential proposed, 770 pulls (318 of them drawing together atoms of the film that had lost a bond) and 20 bands met 466 sites and 74 converged saddles, in 38,344 force calls, of which the last 1,574 gained little or nothing.", "r²SCAN": {"lowest_site": {"film's_bonds_changed": {"broken": {"Si–C": 1, "Si–N": 1, "B–C": 3, "B–N": 1, "N–H": 1}, "made": {"B–N": 4}}, "neighbours_Å": "H 1.57, N 1.98, B 2.06, C 2.16, C 2.21, Si 2.34, N 2.50", "guest's_Bader_charge_e": 0.09, "cell's_moment_μB": 0, "lowest_empty_level": {"over_the_film's_valence_edge_eV": 2.21, "share_on_the_guest": 0.36}, "film's_strain_energy_eV": 5.01, "atoms_within_3.6_Å_of_the_guest_xyz": "H -0.33 -1.41 0.62; N 1.36 -1.12 -0.90; B -1.90 -0.74 0.30; C 0.07 1.96 0.91; C -1.65 1.18 -0.87; Si 0.20 -0.22 2.32; N 1.03 1.40 -1.80; Si 1.49 2.31 -0.33; Si -0.64 1.44 -2.43; Si 2.09 -0.04 -2.03; N 2.74 1.25 0.26; N -2.26 -1.98 -0.34; Si -1.33 2.75 0.14; N -2.87 -0.19 1.23; N 1.20 -1.64 2.52; B 0.53 2.25 2.28; B 0.76 -2.73 1.69; Si 1.59 -2.81 -0.82; N 1.33 1.09 2.89; B -3.01 0.69 -1.49; N -0.63 0.04 -3.40; N -1.25 -0.23 3.26"}, "highest_top": {"distance_from_the_lowest_site_Å": 5.4, "film's_bonds_changed_since_then": {"broken": {"B–N": 1}, "made": {"Si–C": 1, "B–C": 1, "N–H": 1}}, "neighbours_Å": "B 1.98, N 2.08, N 2.48, N 2.63", "guest's_Bader_charge_e": 0.32, "cell's_moment_μB": 0.0, "guest's_Hirshfeld_moment_μB": 0.04, "highest_filled_level": {"over_the_film's_valence_edge_eV": 0.71, "share_on_the_guest": 0.73}, "lowest_empty_level": {"over_the_film's_valence_edge_eV": 2.01, "share_on_the_guest": 0.58}, "film's_strain_energy_eV": 1.69, "atoms_within_3.6_Å_of_the_guest_xyz": "B 0.97 -0.58 -1.62; N 1.90 0.32 -0.80; N -0.01 2.32 -0.88; H 1.45 -0.92 1.98; N -2.07 -1.04 1.24; N 1.81 -1.59 1.29; H -2.68 -0.36 0.77; Si 2.81 -0.91 0.09; Si 1.85 1.92 -1.44; Si -1.01 1.81 -2.34; N -1.18 0.23 -3.08; C 1.24 -1.49 -2.90; N -0.16 -0.11 3.49; Si -1.81 -0.74 3.02"}, "hops": [{"top_eV": 3.82, "top_is": "the highest point of a pull or a band, as no saddle converged", "neighbours_at_the_top_Å": "N 2.15, B 2.16, Si 2.19, N 2.20, C 2.21, C 2.51, Si 2.55, N 2.62", "next_site_eV": 1.95, "neighbours_there_Å": "B 2.01, C 2.05, N 2.12, Si 2.29, C 2.34, B 2.45, N 2.46", "guest_moves_Å": 0.4, "film's_largest_move_Å": 2.7, "lesser_sites_passed": 2}, {"top_eV": 4.24, "top_is": "the highest point of a pull or a band, as no saddle converged", "neighbours_at_the_top_Å": "C 1.90, B 1.98, C 2.07, Si 2.37", "next_site_eV": 1.52, "neighbours_there_Å": "B 1.94, N 2.04, C 2.15, C 2.17, Si 2.31", "guest_moves_Å": 1.1, "film's_largest_move_Å": 2.5, "lesser_sites_passed": 4}, {"top_eV": 3.51, "neighbours_at_the_top_Å": "N 1.93, B 1.98, C 2.05, C 2.15, Si 2.26", "next_site_eV": 1.63, "neighbours_there_Å": "B 1.97, C 2.08, N 2.13, C 2.13, B 2.25, Si 2.25, N 2.38", "guest_moves_Å": 1.2, "film's_largest_move_Å": 1.5, "lesser_sites_passed": 2}, {"top_eV": 4.3, "neighbours_at_the_top_Å": "C 1.99, B 2.07, N 2.20, Si 2.20, N 2.24, B 2.25, B 2.40, Si 2.42, N 2.62", "next_site_eV": 2.55, "neighbours_there_Å": "B 2.08, N 2.13, B 2.14, C 2.21, N 2.21, Si 2.35", "guest_moves_Å": 1.9, "film's_largest_move_Å": 0.8}, {"top_eV": 4.41, "neighbours_at_the_top_Å": "B 1.98, N 2.08, N 2.48, N 2.63", "next_site_eV": 0.53, "neighbours_there_Å": "N 1.86, N 2.14, Si 2.20, Si 2.29", "guest_moves_Å": 3.6, "film's_largest_move_Å": 1.2, "lesser_sites_passed": 5}, {"top_eV": 2.86, "neighbours_at_the_top_Å": "N 2.13, B 2.15, N 2.31", "next_site_eV": 2.92, "neighbours_there_Å": "N 2.14, B 2.19, N 2.22, B 2.25, N 2.45, B 2.61", "guest_moves_Å": 3.7, "film's_largest_move_Å": 1.2, "lesser_sites_passed": 4}], "film's_bonds_changed_at_the_end": {"made": {"Si–C": 1, "B–C": 1, "N–H": 1}}, "lasting_change_in_the_film_eV": -2.01}}, "cell 3": {"search": "7 paths that a learned potential proposed, 656 pulls (274 of them drawing together atoms of the film that had lost a bond) and 26 bands met 353 sites and 53 converged saddles, in 31,931 force calls, of which the last 408 gained little or nothing.", "r²SCAN": {"lowest_site": {"film's_bonds_changed": {"broken": {"Si–N": 5, "B–C": 1, "B–N": 1}, "made": {"Si–N": 4, "B–N": 2, "B–C": 1}}, "neighbours_Å": "N 2.10, N 2.12, N 2.15, B 2.30, Si 2.47, N 2.48, Si 2.64", "guest's_Bader_charge_e": 0.28, "cell's_moment_μB": 0, "highest_filled_level": {"over_the_film's_valence_edge_eV": 0.76, "share_on_the_guest": 0.58}, "lowest_empty_level": {"over_the_film's_valence_edge_eV": 2.05, "share_on_the_guest": 0.31}, "film's_strain_energy_eV": 2.07, "atoms_within_3.6_Å_of_the_guest_xyz": "N -0.75 1.76 -0.85; N -1.82 0.56 0.94; N 1.74 0.52 -1.15; B 2.24 -0.47 -0.21; Si -1.21 0.40 -2.11; N 0.21 -2.31 0.87; B -1.90 1.73 0.10; Si 0.69 2.07 1.48; B -1.60 0.62 2.34; B 1.53 0.17 -2.55; H -2.89 -0.40 -0.61; N -0.57 -0.19 2.97; B 2.60 1.66 -0.35; Si 0.16 -1.73 2.60; N 2.49 -1.82 -0.73; N 1.64 2.75 0.25; Si 0.41 3.12 -0.92; C 3.20 0.43 0.77; N -3.00 0.03 -1.54; N 1.13 -1.14 -2.99; B -0.92 -3.27 0.80; N -1.52 -1.13 -2.96; N 1.38 1.35 2.95"}, "highest_top": {"distance_from_the_lowest_site_Å": 7.6, "film's_bonds_changed_since_then": {"broken": {"Si–N": 1, "B–N": 3, "B–C": 1}, "made": {"Si–N": 2, "B–N": 3}}, "neighbours_Å": "N 2.03, N 2.11, B 2.20, B 2.36, Si 2.46, N 2.50", "guest's_Bader_charge_e": 0.14, "cell's_moment_μB": 0, "highest_filled_level": {"over_the_film's_valence_edge_eV": 0.51, "share_on_the_guest": 0.49}, "lowest_empty_level": {"over_the_film's_valence_edge_eV": 2.09, "share_on_the_guest": 0.55}, "film's_strain_energy_eV": 1.3, "atoms_within_3.6_Å_of_the_guest_xyz": "N 1.99 0.05 -0.36; N 0.11 0.08 -2.10; B 1.44 -0.48 -1.59; B -0.07 1.55 -1.77; Si 1.72 1.66 0.54; N 0.97 -1.23 1.94; Si 2.24 -1.23 0.82; N -1.18 2.44 -1.16; N 1.27 1.87 2.24; H -2.87 0.58 -1.45; B 0.77 -3.36 -0.13; N 2.10 -2.84 0.34; H -2.58 1.05 2.26; N 2.40 -1.47 -2.24"}, "hops": [{"top_eV": 3.55, "neighbours_at_the_top_Å": "N 2.02, B 2.03, N 2.15, Si 2.32, N 2.64", "next_site_eV": 1.05, "neighbours_there_Å": "B 2.08, N 2.14, N 2.17, N 2.20, Si 2.51", "guest_moves_Å": 0.7, "film's_largest_move_Å": 0.9, "lesser_sites_passed": 4}, {"top_eV": 3.52, "neighbours_at_the_top_Å": "N 2.07, Si 2.22, N 2.23, N 2.28, C 2.31, Si 2.37", "next_site_eV": 1.24, "neighbours_there_Å": "N 2.11, N 2.20, C 2.20, Si 2.21, B 2.31, N 2.34", "guest_moves_Å": 2.4, "film's_largest_move_Å": 1.5, "lesser_sites_passed": 3}, {"top_eV": 3.75, "neighbours_at_the_top_Å": "B 2.15, N 2.18, N 2.21, N 2.22, B 2.36, N 2.44, Si 2.58", "next_site_eV": 0.89, "neighbours_there_Å": "B 2.12, N 2.14, N 2.14, N 2.16, Si 2.42", "guest_moves_Å": 7.3, "film's_largest_move_Å": 1.4, "lesser_sites_passed": 14}, {"top_eV": 3.06, "neighbours_at_the_top_Å": "B 2.04, N 2.09, N 2.15, B 2.16, N 2.21, N 2.35, Si 2.52, Si 2.53", "next_site_eV": 0.12, "neighbours_there_Å": "B 1.95, B 2.07, N 2.09, N 2.11, N 2.25, N 2.32", "guest_moves_Å": 2.7, "film's_largest_move_Å": 1.5, "lesser_sites_passed": 7}, {"neighbours_at_the_top_Å": "N 2.03, N 2.11, B 2.20, B 2.36, Si 2.46, N 2.50", "next_site_eV": 2.12, "neighbours_there_Å": "B 1.94, N 2.06, N 2.09, B 2.10, N 2.22, Si 2.47", "guest_moves_Å": 7.2, "film's_largest_move_Å": 2.0, "lesser_sites_passed": 8}, {"top_eV": 4.49, "neighbours_at_the_top_Å": "N 1.87, N 2.05, N 2.57", "next_site_eV": 1.49, "neighbours_there_Å": "N 1.98, N 1.99, Si 2.21, N 2.21, C 2.33", "guest_moves_Å": 3.6, "film's_largest_move_Å": 1.5, "lesser_sites_passed": 3}], "film's_bonds_changed_at_the_end": {"broken": {"Si–N": 3, "B–N": 5, "B–C": 1}, "made": {"Si–N": 3, "B–N": 3, "B–B": 1}}, "lasting_change_in_the_film_eV": 1.87}}}, "doubts": ["Some of these results are doubtful; see the notes after them."], "notes_on_the_results": {"doubts": ["At the lowest site in cell 1, the guest binds to or undoes a flaw of the cell's own (B with 2 bonds, C with 3 bonds, Si with 3 bonds), which may hold some of the charge, and may be rarer in a real film.", "At the lowest site in cell 2, the guest binds to or undoes a flaw of the cell's own (N with 2 bonds), which may hold some of the charge, and may be rarer in a real film.", "The search in cell 2 was still finding lower chains or sites near its end.", "At the lowest site in cell 3, the guest binds to or undoes a flaw of the cell's own (N with 4 bonds), which may hold some of the charge, and may be rarer in a real film.", "In cell 3 the guest leaves the film damaged, so a lower way probably exists, which may be a collective one.", "The search in cell 3 was still finding lower chains or sites near its end."]}, "run_times": ["further relaxations at one charge, in r²SCAN at the searches' cutoff, in our DFT code, 3 runs (125 atoms): 104 to 127 s each on one H100.", "a stretch of the search for hops, in r²SCAN at the searches' cutoff, in our DFT code, 9 runs (125 atoms): 397 to 3,389 s each on one H100.", "searches for saddles and their ends with a learned potential, and not DFT, 6 runs (125 atoms): 466 to 790 s each on one shared H100.", "saddles from proposed paths, in r²SCAN at the searches' cutoff, in our DFT code, 3 runs (125 atoms): 255 to 370 s each on one H100.", "bands that could complete a lower chain, in r²SCAN at the searches' cutoff, in our DFT code, 3 runs (125 atoms): 57 to 112 s each on one H100.", "single points in r²SCAN, with the search for lower states, in our DFT code, 12 runs (124 to 125 atoms): 119 to 1,578 s each on 8 vCPUs (AMD EPYC 9755).", "single points in r²SCAN, then r²SCAN+rVV10, then PBEsol, with the search for lower states, in our DFT code, 9 runs (125 atoms): 178 to 695 s each on 8 vCPUs (AMD EPYC 9755).", "single points in HSE06, then DD-PBE0, with the search for lower states, in our DFT code, 9 runs (125 atoms): 30 to 109 s each on one H100.", "relaxations of the film with the guest taken out, in r²SCAN at the searches' cutoff, in our DFT code, 3 runs (124 atoms): 242 to 331 s each on 4 vCPUs (AMD EPYC 9755)."]}